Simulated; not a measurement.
{"formula": "CaIr2", "space_group": "Fd-3m", "property": "magnetic moments under pressure", "method": {"name": "r²SCAN, from cells of slightly less and more volume with the shape and atoms relaxed, at 0 K", "program": "dft", "known_error": "In our tests of r²SCAN on three strongly magnetic metals, the net moment's fall with pressure was within 12% of the measured one in two of them, but three times too small in YFe₂, and in 29 crystals whose d ln m/d ln V was 1 or more, another meta-GGA found no magnetic order in half, and typically differed by a factor of two in the rest."}, "notes": ["The values leave out spin–orbit coupling.", "The remaining notes are on the crystal's structure and ground state.", "A real form can lie above another if it is made at high pressure or temperature. DFT can also misrank two forms, as r²SCAN puts rutile above anatase, and hcp Co above bcc."], "caution": "The crystal's structure or ground state is in some doubt; see the notes after the results.", "structure": {"origin_choice": 2, "cell": {"a": 7.53}, "sites": [["Ca", "8a", 0.125, 0.125, 0.125], ["Ir", "16d", 0.5, 0.5, 0.5]], "relaxed_in": "r²SCAN", "starting_structure": "a calculated one from the Materials Project"}, "values": {"log_moment_slope_with_log_volume": 2.94, "hydrostatic_bulk_modulus_GPa": 180}, "ground_state": {"method": "r²SCAN", "program": "dft", "energy_above_hull_meV_per_atom": 21, "magnetic_order": "ferromagnetic"}, "notes_on_the_results": {"notes": ["With 2% less and more volume (steps of 0.02 in ln V), and the shape and atoms relaxed, in the same magnetic order, the pressure changes by +3.77 and −3.43 GPa, which is a bulk modulus of 180 GPa.", "The integral of the spin density's size, which is 0.19 μB per atom, changes by −6.34% when squeezed and by +5.41% when stretched, so d ln m/d ln V is 2.94. The net moment changes by −0.026 and +0.021 μB per formula unit.", "The remaining notes are on the crystal's structure and ground state.", "The crystal lies 21 meV per atom above another structure of this formula, one built by analogy with a form of MgIr₂, in space group P6_3/mmc.", "DFT often gives a metal weak moments that the real one lacks, so this one's may not be real.", "Spin–orbit coupling takes the ground state's density of states at the Fermi level from 0.61 to 0.90 per eV per atom. So large a change may come from a sharp peak, and is then unreliable.", "Spin–orbit coupling takes the ground state's largest spin moment from 0.22 to 0.10 μB."]}, "run_times": {"this_property": ["r²SCAN relaxation in a fixed cell, 3 runs (6 atoms, 1,024 k-points, spin-polarised, 1 step): 6 to 8 s each on 16 vCPUs (AMD EPYC), summing to 21 s."]}}